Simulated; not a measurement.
{"formula": "Ca3Ag2Zn", "space_group": "P4/mmm", "property": "surface energy and work function", "of": {"face": "(1 0 0)", "terminations": ["3 Ca, with Ag2Zn at 1.84 Å beneath it as cut", "Ag2Zn, with 3 Ca at 1.83 Å beneath it as cut"]}, "method": {"name": "r²SCAN on a slab", "program": "dft", "known_error": "In our r²SCAN tests, work functions were 0.2 eV too low on average and up to 0.7 (37 faces of 16 crystals), and five elements' mean surface energies within 21% of measurement; compounds' are untested."}, "notes": ["The surface stress is rough: in our test on one face of a metal, it went from 0.8 to 1.9 N/m with the mesh and the thickness.", "The cut breaks 19.7 Ca–Ag (3.19 Å), 9.9 Ca–Zn (3.16 Å), 7.4 Ca–Ca (3.67 Å) and 4.9 Ag–Ag (3.67 Å) bonds per nm², for the two new faces together.", "The slab's two sides differ, so its energy and stress are their means, and any pair of numbers is in the order of the terminations.", "The slab is bare and stoichiometric. A learned potential (PET-OMat) chose its cut and starting positions, from which r²SCAN relaxed it, with its middle held. A reconstruction may have been missed, and no other thickness was tried."], "values": {"mean_surface_energy_J_per_m2": 0.85, "work_function_eV": [3.0, 3.84], "mean_tensile_surface_stress_averaged_over_directions_N_per_m": 0.1, "outer_atoms_move_out_from_slab_middle_A": [{"Ca": -0.08}, {"Ag": -0.2, "Zn": -0.13}]}, "structure": {"cell": {"a": 3.669, "c": 11.05}, "sites": [["Ca", "1a", 0, 0, 0], ["Ca", "2g", 0, 0, 0.3366], ["Ag", "2h", 0.5, 0.5, 0.1681], ["Zn", "1d", 0.5, 0.5, 0.5]], "relaxed_in": "r²SCAN", "starting_structure": "a calculated one from the Alexandria database", "slab": {"atoms": 24, "thickness_A": 14.7, "surface_cell": {"a": 3.67, "b": 11.05, "gamma": 90.0}}}, "ground_state": {"method": "r²SCAN", "program": "dft", "energy_above_hull_meV_per_atom": 37, "magnetic_order": "none"}, "notes_on_the_results": {"notes": ["Another cut of this face gives 0.82 J/m²."]}, "run_times": {"this_property": ["The learned potential PET-OMat, first guess at the structure, which DFT may not use (6 atoms): 11 s on 4 vCPUs (AMD EPYC).", "The learned potential PET-OMat, screening and relaxations of candidate slabs, 3 runs (at most 112 atoms): from 18 s (1 face) to 3.7 min (14 faces) on 16 vCPUs, summing to 5.0 min.", "r²SCAN relaxation in a fixed cell, 3 runs (cell with vacuum): from 29 s (30 atoms, 30 k-points, 4 steps) to 2.4 min (48 atoms, 20 k-points, 5 steps) on 16 vCPUs, summing to 4.3 min.", "r²SCAN relaxation in a fixed cell, 2 runs (6 atoms, 100 k-points, cell with vacuum, 3 steps): 29 to 30 s each on 4 vCPUs (AMD EPYC).", "r²SCAN single point, 4 runs: from 15 s (12 atoms, 810 k-points) to 1.9 min (30 atoms, 60 k-points, cell with vacuum) on 16 vCPUs, summing to 4.2 min.", "r²SCAN single point, 5 runs (6 atoms): from 27 s (225 k-points, cell with vacuum) to 1.7 min (1,500 k-points) on 4 vCPUs, summing to 4.2 min.", "Together these used 4.0 vCPU-hours.", "These runs were for 5 cuts of its faces together."]}}